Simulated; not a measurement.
{"formula": "SrLaCuSe3", "space_group": "Cmcm", "property": "surface energy and band edges", "of": {"face": "(0 1 0)", "termination": "half a plane of Sr, with 2 Se at 1.43 Å beneath it as cut"}, "method": {"name": "r²SCAN+rVV10 on a slab, with HSE06 for the band edges that are marked so", "program": "dft", "known_error": "In our tests on ten faces, ionisation energies were on average 0.4 eV off in HSE06 and 0.8 in r²SCAN, and up to 1.1 and 1.7 too low (MgO), and seven faces' affinities 0.3 and 0.4 eV off on average, and up to 0.9 and 1.2; the surface energy is untested."}, "notes": ["The band edges are the crystal's own, and leave out the face's states in the gap.", "The cut leaves half of one plane on each side, and a face that ends in a whole plane can have very different values.", "The cut breaks 8.6 Sr–Se (3.12 Å) bonds per nm², besides 8.6 Sr–Se (3.93 Å) contacts, for the two new faces together.", "The slab is bare and stoichiometric. A learned potential (PET-OMat) chose its cut and starting positions, from which r²SCAN+rVV10 relaxed it, with its middle held. A reconstruction may have been missed.", "The remaining notes are on the crystal's structure and ground state.", "r²SCAN+rVV10 puts Cu's and Ag's filled d levels too high, so such a compound's gap is typically 0.6 to 1.1 eV too narrow, and can close."], "caution": "The crystal's structure or ground state is in some doubt; see the notes after the results.", "structure": {"cell": {"a": 4.183, "b": 13.425, "c": 11.145}, "sites": [["Sr", "4c", 0, 0.2503, 0.25], ["La", "4a", 0, 0, 0], ["Cu", "4c", 0, 0.5297, 0.25], ["Se", "4c", 0, 0.9225, 0.25], ["Se", "8f", 0, 0.3558, 0.5788]], "relaxed_in": "r²SCAN+rVV10", "starting_structure": "a calculated one from the Open Quantum Materials Database", "slab": {"atoms": 36, "thickness_A": 20.1, "surface_cell": {"a": 4.18, "b": 11.14, "gamma": 90.0}}}, "values": {"surface_energy_J_per_m2": 0.67, "ionisation_energy_eV": 3.47, "electron_affinity_eV": 1.96, "ionisation_energy_hse06_eV": 3.87, "electron_affinity_hse06_eV": 1.87, "gap_at_face_eV": 1.27, "filled_surface_states_above_valence_top_eV": 0.24, "tensile_surface_stress_averaged_over_directions_N_per_m": -0.7, "outer_atoms_move_out_from_slab_middle_A": {"Sr": -0.61}}, "ground_state": {"method": "r²SCAN+rVV10", "program": "dft", "energy_above_hull_meV_per_atom": 21, "magnetic_order": "none"}, "notes_on_the_results": {"notes": ["The remaining notes are on the crystal's structure and ground state.", "The crystal lies 21 meV per atom above another structure of this formula, one built by analogy with a form of SrLaCuS₃, in space group Pnma."]}, "run_times": {"this_property": ["The learned potential PET-OMat, first guess at the structure, which DFT may not use (12 atoms): 13 s on 4 vCPUs (AMD EPYC).", "The learned potential PET-OMat, screening and relaxations of candidate slabs, 3 runs (at most 128 atoms): from 35 s (1 face) to 6.4 min (14 faces) on 16 vCPUs (AMD EPYC), summing to 7.8 min.", "r²SCAN+rVV10 relaxation in a fixed cell, 6 runs (cell with vacuum): from 27 s (24 atoms, 8 k-points, 5 steps) to 77 s (48 atoms, 4 k-points, 5 steps) on 16 vCPUs (Intel Xeon), summing to 5.2 min.", "r²SCAN+rVV10 single point, 5 runs (cell with vacuum): from 18 s (48 atoms, 4 k-points) to 62 s (72 atoms, 6 k-points) on 16 vCPUs (Intel Xeon), summing to 3.2 min.", "r²SCAN+rVV10 single point, 7 runs: from 25 s (12 atoms, 40 k-points) to 89 s (24 atoms, 10 k-points, cell with vacuum) on 4 vCPUs (Intel Xeon), summing to 5.7 min.", "r²SCAN+rVV10 single point with band energies, 3 runs (cell with vacuum): from 62 s (36 atoms, 10 k-points, bands at 21 k-points) to 3.1 min (72 atoms, 6 k-points, bands at 12 k-points) on 16 vCPUs (Intel Xeon), summing to 6.8 min.", "r²SCAN+rVV10 single point with band energies, 2 runs (12 atoms, bands at 1 k-point): 22 s (24 k-points) and 24 s (48 k-points) on 4 vCPUs (Intel Xeon).", "HSE06 single point with band energies (12 atoms, 48 k-points, bands at 1 k-point): 34 s on 16 vCPUs (AMD EPYC).", "HSE06 single point, 3 runs (cell with vacuum): from 58 s (24 atoms, 3 k-points) to 5.2 min (48 atoms, 4 k-points) on 16 vCPUs (Intel Xeon), summing to 7.5 min.", "Together these used 8.7 vCPU-hours.", "These runs were for 3 cuts of its faces together."]}}